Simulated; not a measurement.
{"formula": "K2AgAs3Se6", "space_group": "P2_1/c", "property": "point defect", "of": {"defect": "Sr on Ag's site"}, "method": {"name": "r²SCAN+rVV10 supercell at one k-point, searched from several starting structures in PBEsol, corrected for its size, and set against HSE06's band edges", "program": "VASP 6.6.1, with our DFT code for the band edges and the permittivity, and pydefect 0.10.1 for the correction"}, "notes": ["Charges from +1 to −1 were calculated, in a supercell of 96 atoms whose images lie 14.7 Å apart. There, at one mean-value k-point, away from Γ, VASP relaxed eleven defect structures with PBEsol, and then, with r²SCAN+rVV10, the best at each charge that the defect held. A relaxation stops, often at its first step in the second functional, once it is predicted to gain under 4 meV more in the first or 8 meV in the second, and that gain is counted. One that runs out of steps may have up to 50 meV left. The size correction (after Kumagai and Oba) uses a static permittivity of 8.9 to 11.8 by axis.", "This Sr has its usual valence at a charge of +1, so at −1 the last electrons may be trapped on the host's atoms beside it. Only the nearest neighbours are listed, so longer bonds may be left out.", "The remaining notes are on the crystal's structure and ground state.", "r²SCAN+rVV10 puts Cu's and Ag's filled d levels too high, so such a compound's gap is typically 0.6 to 1.1 eV too narrow, and can close."], "caution": "Some of these results are doubtful; see the notes after them.", "structure": {"cell": {"a": 12.598, "b": 7.504, "c": 17.93, "beta": 127.96}, "sites": [["K", "4e", 0.0846, 0.1175, 0.2399], ["K", "4e", 0.2813, 0.6331, 0.6133], ["Ag", "4e", 0.0266, 0.0097, 0.4269], ["As", "4e", 0.2816, 0.0919, 0.6575], ["As", "4e", 0.3341, 0.558, 0.3699], ["As", "4e", 0.3863, 0.169, 0.5066], ["Se", "4e", 0.0889, 0.2234, 0.056], ["Se", "4e", 0.1527, 0.6924, 0.229], ["Se", "4e", 0.2158, 0.0943, 0.9196], ["Se", "4e", 0.2522, 0.5844, 0.959], ["Se", "4e", 0.3839, 0.2098, 0.8142], ["Se", "4e", 0.4582, 0.2426, 0.6644]], "relaxed_in": "r²SCAN+rVV10", "starting_structure": "a measured one from the Crystallography Open Database"}, "values": {"host_band_gap_eV": 2.14, "stable_charges": [1, -1], "further_charges_may_be_stable": true, "transition_levels": [{"charges": "+1/-1", "above_valence_band_eV": 1.37, "below_conduction_band_eV": 0.77}], "formation_energy_with_fermi_level_at_valence_band_top_eV": {"+1": 0.49, "0": 1.86, "-1": 3.23}, "formation_energy_with_fermi_level_in_mid_gap_eV": 1.56, "growth_for_these_energies": {"favours_the_defect": "most", "chemical_potentials_from_elements_at_0_K_eV": {"Sr": -4.55, "Ag": -0.24}, "in_equilibrium_with": ["elemental As", "solid KAsSe₂ from the Materials Project", "solid As₂Se₃ from the Materials Project", "solid SrSe from the Materials Project"]}, "capture_of_a_carrier": {"charge_before": -1, "captures": "hole", "zero_phonon_line_eV": 1.36, "relaxation_energy_eV": 0.33, "mean_phonon_energy_meV": 15, "huang_rhys_factor": 21.9, "classical_barrier_to_nonradiative_capture_eV": 0.83, "emission_peak_if_radiative_eV": 1.04, "emission_width_at_300_K_eV": 0.31}}, "ground_state": {"method": "r²SCAN+rVV10", "program": "our DFT code", "energy_above_hull_meV_per_atom": 0, "magnetic_order": "none"}, "notes_on_the_results": {"notes": ["Aligned by the mean electrostatic potential, HSE06's valence-band top lies 0.30 eV below r²SCAN+rVV10's, and its conduction-band bottom 0.27 eV above r²SCAN+rVV10's, whose gap is 1.57 eV with the supercell's settings. Unless it is said below, a deep level stays put while those edges move, so its depth changes by that edge's shift.", "The level (+1/−1) takes more than one electron at once, but there the charge 0 lies 0.00 eV higher, so near that a negative U isn't shown.", "At a charge of +1, it has 5 Se at 2.91 to 3.27 Å, 1 Ag at 3.43 Å and 1 As at 3.45 Å, where Ag had 4 Se at 2.63 to 2.78 Å, 1 Ag at 3.08 Å and 1 As at 3.38 Å, and lies 0.5 Å off the site. At a charge of −1, it has 5 Se at 2.96 to 3.09 Å, 2 As at 3.20 to 3.58 Å and 1 Ag at 3.44 Å, where Ag had 4 Se at 2.63 to 2.78 Å, 1 Ag at 3.08 Å and 2 As at 3.28 to 3.38 Å, and lies 0.4 Å off the site.", "At a charge of −1 the defect can capture a hole from the valence-band top, which frees 1.36 eV. The atoms then move, by 7.1 amu^½ Å in mass-weighted distance, and give 0.33 eV to phonons, so the emission peaks at 1.04 eV. Of that relaxation, 0.07 eV is the correction for the cell's size, mostly for the ions' polarisation beyond it. The motion and its forces are only those within the cell. By the forces that set off that motion, the phonons' mean energy is 15 meV, and so the Huang–Rhys factor is 22. That makes the band 0.16 eV wide at half its height in the cold, and 0.31 eV at 300 K. The two states' parabolas cross 0.83 eV up, which is the classical barrier to capture without light. Any error in HSE06's gap passes into these energies. This capture is at the level (0/−1), 1.36 eV above the valence-band top and 0.77 eV below the conduction-band bottom. That isn't among the levels above, since the state at a charge of 0 misses being stable by 0.00 eV where it comes nearest. In that state, with one unpaired electron and 60% of the atoms' spin on two As, it has 5 Se at 2.92 to 3.12 Å, 1 Ag at 3.44 Å and 2 As at 3.53 Å, where Ag had 4 Se at 2.63 to 2.78 Å, 1 Ag at 3.08 Å and 2 As at 3.28 to 3.38 Å, and lies 0.5 Å off the site. Stiff modes rule the phonons' mean energy, so the Huang–Rhys factor is a lower bound. In our tests in GaN, this method's emission peaks were 0.15 to 0.9 eV too low.", "These further numbers aren't settled. At a charge of 0 the search for a trapped electron found one that is bound by 0.76 eV, but only 24% of it lies on its leading atom. The distortion that traps the electron costs 0.62 eV, so that its light would peak at 0.76 eV."], "on_the_method": {"known_error": "Twenty donors' levels were 0.15 eV from measured ones on average, but the seven deeper than 0.1 eV were 0.4 off and the worst 1.4; formation energies were 0.5 eV off for Schottky and Frenkel pairs, nearly all in halides, and a like calculation of neutral oxygen vacancies was 0.8 eV off."}}, "run_times": {"this_property": ["Our DFT code, r²SCAN single point, 2 runs (48 atoms): 25 s (12 k-points) and 40 s (32 k-points) on 16 vCPUs (Intel Xeon).", "Our DFT code, r²SCAN single point with band energies, 4 runs (48 atoms): from 31 s (18 k-points, bands at 4 k-points) to 2.2 min (12 k-points, bands at 55 k-points) on 16 vCPUs, summing to 5.6 min.", "Our DFT code, HSE06 single point with band energies (48 atoms, 4 k-points, bands at 3 k-points): 1.8 h on 32 vCPUs (Intel Xeon).", "Our DFT code, r²SCAN DFPT Γ-point phonons, permittivity and Born charges with their ground state (48 atoms, 12 k-points, further k-points of its own for the field's response): 22 min on 16 vCPUs (Intel Xeon).", "pydefect, finite-size charge corrections, 18 runs: 2 to 4 s each on 4 vCPUs (AMD EPYC), summing to 53 s.", "Its runs, timed or not, include those on the perfect crystal, and any on an element, but not those behind its hull of competing phases."]}}